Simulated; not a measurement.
{"formula": "Cu7Ti10S20", "space_group": "Cm", "property": "orbital make-up of the electronic states", "method": {"name": "r²SCAN, with Löwdin's projections of the states", "program": "our DFT code", "known_error": "In our tests on 61 crystals, our DFT code and VASP agreed within 0.05 eV on a centre and 1 point on a share nine times in ten, but another choice of orbitals often changes a share by 10 to 60% of itself, and typically moves a centre by 0.1 eV, or by 0.3 for an early metal's d and 0.7 for a metal's p."}, "notes": ["Our DFT code projects the states on free atoms' orbitals, made orthogonal by Löwdin's method, and our own script averages over energy, so counts and shares are approximate.", "A shell's centre is the mean energy of the middle 80% of its filled states, over all its element's atoms, and its marks are the means around their 10% and 90% points. Its count includes its share of the bonds, so a formally empty shell has one too.", "Energies are from the Fermi level, and states are counted down to −12 eV, or −17 for Ti 3d and S 3p. A shell may have gaps between its marks, so its centre is a mean and needn't be a level. Weight in a distant band can pull a mark far out, and the centre too.", "Densities of states are of both spins, and are converged to about 5%, except beside narrow peaks and in dips. Those at the Fermi level are averaged over about 0.1 eV, so beside a steep edge they take in its tail.", "The rest of the states lies in shells that aren't named, such as most elements' outer s, or in no orbital, as between the atoms. Most metals' empty p shells aren't projected on, so their neighbours' counts and shares take in part of that weight.", "The remaining notes are on the crystal's structure and ground state.", "Without a U, r²SCAN can turn an insulating sulfide or selenide with moments into a metal, as r²SCAN did GaV₄S₈ in our tests, though most such metals had no gap in HSE06 either."], "caution": "The crystal's structure or ground state is in some doubt; see the notes after the results.", "structure": {"cell": {"a": 12.752, "b": 3.442, "c": 29.771, "beta": 98.69}, "sites": [["Cu", "2a", 0, 0, 0], ["Cu", "2a", 0.0006, 0, 0.2071], ["Cu", "2a", 0.0022, 0, 0.4036], ["Cu", "2a", 0.4216, 0, 0.8332], ["Cu", "2a", 0.4994, 0, 0.1043], ["Cu", "2a", 0.5029, 0, 0.7029], ["Cu", "2a", 0.9212, 0, 0.5339], ["Ti", "2a", 0.2081, 0, 0.8176], ["Ti", "2a", 0.2119, 0, 0.6185], ["Ti", "2a", 0.2145, 0, 0.0183], ["Ti", "2a", 0.2159, 0, 0.4188], ["Ti", "2a", 0.2162, 0, 0.22], ["Ti", "2a", 0.7074, 0, 0.5183], ["Ti", "2a", 0.7116, 0, 0.3194], ["Ti", "2a", 0.7121, 0, 0.9171], ["Ti", "2a", 0.7138, 0, 0.1181], ["Ti", "2a", 0.7166, 0, 0.7185], ["S", "2a", 0.0941, 0, 0.1447], ["S", "2a", 0.0959, 0, 0.7441], ["S", "2a", 0.0955, 0, 0.5444], ["S", "2a", 0.0986, 0, 0.3447], ["S", "2a", 0.0998, 0, 0.9427], ["S", "2a", 0.3226, 0, 0.2929], ["S", "2a", 0.3263, 0, 0.0923], ["S", "2a", 0.325, 0, 0.8924], ["S", "2a", 0.3286, 0, 0.6923], ["S", "2a", 0.328, 0, 0.4926], ["S", "2a", 0.5933, 0, 0.0431], ["S", "2a", 0.5958, 0, 0.2455], ["S", "2a", 0.5954, 0, 0.4449], ["S", "2a", 0.5957, 0, 0.8436], ["S", "2a", 0.5996, 0, 0.6438], ["S", "2a", 0.8243, 0, 0.593], ["S", "2a", 0.8268, 0, 0.1926], ["S", "2a", 0.8264, 0, 0.9923], ["S", "2a", 0.8283, 0, 0.3927], ["S", "2a", 0.8288, 0, 0.7919]], "relaxed_in": "r²SCAN", "starting_structure": "a calculated one from the Materials Project"}, "values": {"filled_shells": {"Cu 3d": {"electrons_per_atom": 9.7, "centre_eV": -2.95, "lower_mark_eV": -5.0, "upper_mark_eV": -1.8}, "Ti 3d": {"electrons_per_atom": 2.8, "centre_eV": -3.3, "lower_mark_eV": null, "upper_mark_eV": -0.3}, "S 3p": {"electrons_per_atom": 4.7, "centre_eV": -4.35, "lower_mark_eV": -6.3, "upper_mark_eV": -1.9}}, "states_at_the_fermi_level_per_eV_per_atom": 0.44, "mean_states_per_eV_per_atom_in_ranges_from_the_fermi_level": {"−1.5 to 0 eV": 0.25, "−0.3 to 0 eV": 0.39, "0 to 0.3 eV": 0.55, "0 to 1.5 eV": 0.8}, "shares_at_the_fermi_level_percent": {"Ti 3d": 75, "S 3p": 14, "Cu 3d": 4, "the rest": 7}, "states_at_the_fermi_level_per_eV_per_atom_of_its_element": {"Cu 3d": 0.093, "Ti 3d": 1.23, "S 3p": 0.11}}, "ground_state": {"method": "r²SCAN", "program": "our DFT code", "energy_above_hull_meV_per_atom": 51, "magnetic_order": "antiferromagnetic", "kind_of_order_is_decided_in_this_method": false}, "notes_on_the_results": {"notes": ["Part of Ti 3d lies far down, among the s bands, which pull its lower mark down to −8.2 eV, so that isn't given as a value.", "Within 1.5 eV of the Fermi level the density of states, per eV and atom and averaged over about 0.1 eV, is highest (1.28) at the upper end of that range. Within 1.5 eV of the Fermi level it is lowest (0.052) at −0.75 eV.", "The remaining notes are on the crystal's structure and ground state.", "The magnetic order is undecided, since the lowest states are too close to rank with confidence. DFT often gives a metal weak moments that the real one lacks, so this one's may not be real."]}, "run_times": {"this_property": ["Our DFT code, r²SCAN single point with density of states (74 atoms, 108 k-points, 330-point k-mesh for the density of states, spin-polarised): 1.9 h on 32 vCPUs (Intel Xeon)."]}}